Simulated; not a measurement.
{"formula": "WFe2Be", "space_group": "Fm-3m", "property": "Bader charges", "method": {"name": "r²SCAN, with Bader's analysis of the density", "program": "our DFT code", "known_error": "In our tests on over 100 crystals, our DFT code's and VASP's mean charges of an element differed by 0.01 e in the median, and by about 0.3 e at most, in perchlorates, where our DFT code's match a calculation with all the electrons."}, "notes": ["A Bader charge is not an oxidation state: in a salt it's usually smaller, and in an alloy it also counts how the atoms share the space.", "Our own script averages the atoms' charges, and gives any maximum of the density on a bond between two like atoms of a non-metal or metalloid to those atoms.", "Electrons between the atoms, as in an electride, count as an atom's unless the density has a maximum there.", "The values leave out spin–orbit coupling.", "The remaining notes are on the crystal's structure and ground state.", "r²SCAN puts the magnetic metals Cr, Fe and Co too low in energy beside many of their compounds, so one that has been made can seem unstable, most of all where that element is among its competing phases.", "r²SCAN can give a metal moments that are too large, or that the real one lacks, and can choose the wrong order."], "caution": "The crystal's structure or ground state is in some doubt; see the notes after the results.", "structure": {"cell": {"a": 5.724}, "sites": [["W", "4a", 0, 0, 0], ["Fe", "8c", 0.25, 0.25, 0.25], ["Be", "4b", 0.5, 0.5, 0.5]], "relaxed_in": "r²SCAN", "starting_structure": "a calculated one from the Alexandria database"}, "values": {"mean_charges_e": {"W": -0.04, "Fe": -0.61, "Be": 1.26}, "mean_basin_volumes_Å3": {"W": 16.4, "Fe": 13.5, "Be": 3.5}}, "ground_state": {"method": "r²SCAN", "program": "our DFT code", "energy_above_hull_meV_per_atom": 225, "magnetic_order": "antiferromagnetic", "kind_of_order_is_decided_in_this_method": false}, "notes_on_the_results": {"notes": ["The remaining notes are on the crystal's structure and ground state.", "The magnetic order is undecided, since the lowest states are too close to rank with confidence.", "In its magnetic order, a distortion strains the crystal by up to 1.0%, which is averaged out in the structure that is given."]}, "run_times": {"this_property": ["Our DFT code, r²SCAN single point with Bader charges (8 atoms, 864 k-points, spin-polarised): 2.5 min on 4 vCPUs (Intel Xeon)."]}}